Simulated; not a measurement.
{"formula": "KVO3", "space_group": "Pbcm", "property": "spin–orbit splittings at the band edges", "method": {"name": "r²SCAN with spin–orbit coupling", "program": "dft", "known_error": "In our tests on 11 semiconductors with no atom heavier than tellurium, r²SCAN's split-off energies were typically 5% under the measured ones (in Carrier and Wei, arXiv:cond-mat/0403409), while its gaps are usually too narrow, and its spin splittings have had only one test against measurement (Sakano et al., arXiv:1205.3005)."}, "notes": ["The bands, and so the gap, were made self-consistent with spin–orbit coupling, with no atom moved.", "The crystal has an inversion, which with time reversal keeps every level twofold, so no band's spins are split.", "Coordinates of k are in the reciprocal axes of the conventional cell.", "The remaining notes are on the crystal's structure and ground state.", "In a chromate or an alkali metal's vanadate, the gap in r²SCAN can be too wide, as four were by 15 to 23% in our tests."], "structure": {"cell": {"a": 5.189, "b": 10.683, "c": 5.653}, "sites": [["K", "4d", 0.0616, 0.1041, 0.25], ["V", "4d", 0.4761, 0.8396, 0.25], ["O", "4c", 0.4126, 0.25, 0], ["O", "4d", 0.1594, 0.851, 0.25], ["O", "4d", 0.3932, 0.4787, 0.25]], "relaxed_in": "r²SCAN", "starting_structure": "a measured one from the Crystallography Open Database"}, "values": {"r²SCAN_gap_without_the_coupling_eV": 3.42, "r²SCAN_gap_with_the_coupling_eV": 3.42, "valence_top_at": "near k = (0.5, 0, 0.33)", "conduction_bottom_at": "zone-boundary point k = (0.5, 0, 0)", "valence_spin_splitting_meV": 0, "valence_spin_splitting_coefficient_α_eV_Å": 0, "conduction_spin_splitting_meV": 0, "conduction_spin_splitting_coefficient_α_eV_Å": 0}, "measured": ["Measured: band gap 3.1 eV (powder, 295 K, diffuse reflectance)."], "ground_state": {"method": "r²SCAN", "program": "dft", "energy_above_hull_meV_per_atom": 0, "magnetic_order": "none"}, "notes_on_the_results": {"notes": ["Without the coupling, neither edge is a threefold level that lies clear of the other bands, so no split-off energy is given."]}, "run_times": {"this_property": ["r²SCAN+SOC single point with band energies (20 atoms, 36 k-points, with a search for the band edges over many further k-points): 15 s on 16 vCPUs (AMD EPYC)."]}}